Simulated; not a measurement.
{"formula": "Y2Si2O7", "space_group": "P2_1/c", "property": "Seebeck coefficient against doping and temperature", "of": {"carriers": "electrons"}, "method": {"name": "Boltzmann equation at a constant relaxation time, on HSE06's bands with spin–orbit coupling, as our own script fitted them to its levels and r²SCAN's", "program": "The DFT code and BoltzTraP2 26.3.1", "known_error": "In our only tests with gaps over 1 eV in r²SCAN, on three oxides and TiCoSb, whose gaps reach 2.2 eV, it fell short of all 14 measured coefficients, typically by a third. Our checks add no k-points between the lines that a note describes, so a value can occasionally be off by several times what they show, above all where many bands cross near an edge, as in a supercell."}, "notes": ["Each mass is that of one parabolic band with as many electrons and the same conductivity or Seebeck coefficient.", "The values without an axis are for grains of all orientations side by side. In so low a symmetry the axes are the conductivity's principal ones, which are found anew at each doping and temperature.", "While one sign of carrier conducts, the coefficient depends on how the relaxation time changes with energy, and not on its length. The second set of values has scattering in proportion to the density of states, which in doped crystals missed measurements by more, nearly always falling short, and sometimes had the wrong sign.", "The highest power factor is sought among the dopings of 10¹⁷ to 10²¹ per cm³ that give the coefficient the carriers' own sign, and leave the Fermi level within 0.5 eV of the gap.", "Doping only moves the Fermi level in the static crystal's bands, which is crude at 10²¹ per cm³. Phonon drag and polarons are left out, and whether the crystal can be so doped or so heated isn't calculated.", "The remaining notes are on the crystal's structure and ground state.", "The gap in r²SCAN is typically 20 to 30% too narrow, by our tests."], "structure": {"cell": {"a": 4.701, "b": 10.852, "c": 5.595, "beta": 96.09}, "sites": [["Y", "4e", 0.388, 0.1507, 0.5927], ["Si", "4e", 0.1405, 0.6118, 0.3566], ["O", "2a", 0, 0, 0], ["O", "4e", 0.1178, 0.2019, 0.2512], ["O", "4e", 0.2946, 0.5513, 0.135], ["O", "4e", 0.3771, 0.6823, 0.5399]], "relaxed_in": "r²SCAN", "starting_structure": "a calculated one from the Materials Project"}, "values": {"net_doping_per_cm3": [1e+18, 1e+19, 1e+20, 1e+21], "seebeck_coefficient_microvolt_per_K": {"300 K": [-409, -218, -71, null], "600 K": [-500, -304, -129, -45], "900 K": [-555, -359, -175, -67]}, "seebeck_coefficient_with_scattering_by_density_of_states_microvolt_per_K": {"300 K": [-364, -176, -44, null], "600 K": [-450, -256, -87, 47], "900 K": [-500, -303, -120, 30]}, "seebeck_coefficient_by_axis_microvolt_per_K": {"best conducting": {"300 K": [-410, -219, -72, null], "600 K": [-502, -306, -131, -63], "900 K": [-561, -364, -182, -90]}, "second": {"300 K": [-409, null, -72, null], "600 K": [-500, -304, -129, null], "900 K": [-555, -358, -174, null]}, "third": {"300 K": [-409, -217, -70, null], "600 K": [-497, -302, -125, -23], "900 K": [-550, -352, -167, -39]}}, "conductivity_over_relaxation_time_1e18_per_ohm_m_s": {"300 K": [0.053, 0.53, 5.0, null], "600 K": [0.051, 0.5, 4.8, 30], "900 K": [0.048, 0.47, 4.5, 27]}, "conductivity_over_relaxation_time_by_axis_1e18_per_ohm_m_s": {"best conducting": {"300 K": [0.055, 0.55, 5.3, null], "600 K": [0.053, 0.53, 5.1, 38], "900 K": [0.051, 0.51, 4.9, 35]}, "second": {"300 K": [0.052, null, 4.9, null], "600 K": [0.05, 0.5, 4.8, null], "900 K": [0.047, 0.47, 4.5, null]}, "third": {"300 K": [0.051, 0.51, 4.7, null], "600 K": [0.049, 0.48, 4.5, 23], "900 K": [0.045, 0.44, 4.2, 21]}}, "fermi_level_above_the_conduction_band_bottom_eV": {"300 K": [-0.06, 0.01, 0.14, null], "600 K": [-0.17, -0.05, 0.12, 0.5], "900 K": [-0.31, -0.12, 0.09, 0.46]}, "conductivity_mass_in_electron_masses": {"300 K": [0.53, 0.54, 0.57, null], "600 K": [0.56, 0.56, 0.59, 0.94], "900 K": [0.59, 0.6, 0.63, 1.0]}, "seebeck_mass_in_electron_masses": {"300 K": [0.52, 0.52, 0.53, null], "600 K": [0.52, 0.53, 0.53, 0.76], "900 K": [0.54, 0.54, 0.55, 0.77]}, "highest_power_factor_over_relaxation_time_1e10_W_per_m_K2_s": {"300 K": 3.0, "600 K": 8.0, "900 K": 14}, "doping_at_that_power_factor_per_cm3": {"300 K": 3e+19, "600 K": 9e+19, "900 K": 2e+20}, "seebeck_coefficient_at_that_power_factor_microvolt_per_K": {"300 K": -134, "600 K": -139, "900 K": -137}, "gap_of_these_bands_eV": 6.73}, "ground_state": {"method": "r²SCAN", "program": "dft", "energy_above_hull_meV_per_atom": 0, "magnetic_order": "none"}, "notes_on_the_results": {"notes": ["The bands are r²SCAN's, corrected by a fit to HSE06's own levels at 40 k-points. Near the edges the fit misses a point that is left out of it by about 2 meV, on average.", "The bands have a gap of 6.73 eV, against a gap of 5.62 eV in r²SCAN with spin–orbit coupling.", "Within 0.3 eV of their bottom, the conduction bands have minima at Γ (one valley).", "The sums count the calculated bands' states within 1.2 eV of the band edges, with BoltzTraP2's limit on the Fermi function's argument (fd._FD_XMAX) set to 60. For the second set, our script finds the mean squared velocity at each energy in bins of 0.005 meV, on up to eight randomly shifted k-meshes.", "BoltzTraP2 interpolated the bands from 358 k-points that symmetry leaves distinct, and misses further points near the edges by about 1 meV. The crystal's lattice planes lie up to 10.9 Å apart, so each k-point near a band edge was put on a line of 12 across the zone, at right angles to those planes. As a check, the sums were repeated with lines of half as many, and with a Fourier series that is smoother from one line to the next, each time with other random shifts. That changes the given tables of Seebeck coefficients and conductivities by 5% or less, with a coefficient's size taken as at least 86 μV/K and at most 500. Any that it changes by over 5%, or doesn't give, is null, as is an axis's coefficient wherever its conductivity is. So is any mass or power factor that rests on one, or itself changes by over 10%, or whose best doping isn't settled.", "A Seebeck coefficient is also null where the Fermi level would lie over 0.5 eV beyond the gap, which wasn't calculated."]}, "run_times": {"this_property": ["r²SCAN+SOC single point with band energies, 8 runs (22 atoms, 40 k-points): from 12 s (bands at 12 k-points) to 7.0 min (bands at 80 k-points) on 16 vCPUs, summing to 11 min.", "Gaussian-process model of a hybrid's correction to the bands, 3 runs: 1 to 2 s each on 4 vCPUs (AMD EPYC), summing to 4 s.", "HSE06+SOC single point with band energies, 3 runs (22 atoms, 18 k-points, light settings): from 99 s (bands at 12 k-points) to 4.2 min (bands at 9 k-points) on 16 vCPUs, summing to 8.0 min.", "BoltzTraP2, band interpolation and Boltzmann transport, 3 runs (22 atoms, 18 bands): from 51 s (220 irreducible k-points) to 56 s (358 irreducible k-points) on 4 vCPUs (AMD EPYC), summing to 2.7 min.", "BoltzTraP2, band interpolation and search for valleys (22 atoms, 18 bands, 123 irreducible k-points): 5 s on 4 vCPUs (AMD EPYC).", "Together these used 5.2 vCPU-hours."]}}